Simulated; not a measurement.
{"formula": "Mg3Ru3Ga2B", "space_group": "P-62m", "property": "relaxed structure and formation energy", "method": {"name": "r²SCAN", "program": "dft", "known_error": "On alloys and other crystals with few anions or none in our tests, it missed measured formation enthalpies by 0.05 eV per atom and volumes by 1.5% on average. Its competing phases and elements may have used any of our builds. Put on one zero, their energies agreed within 0.13 meV per atom in nine of ten, but about one magnetic run in fifty ended in another state."}, "notes": ["A learned potential took the relaxation's first steps, and DFT finished it. No distortion of lower symmetry was looked for, except any that an order of spins or orbitals brings, so the crystal may be unstable against one.", "The hull is built from a list of measured and predicted phases of these elements, in the same method. Most of those were relaxed by a learned potential and then loosely by DFT, which in a few left the potential's cell as it was.", "In our tests the cohesive energies of 22 transition metals missed by 0.4 eV per atom on average, and a compound carries its elements' errors in proportion.", "The states at the Fermi level are averaged over about 0.1 eV.", "Our list of phases has no other structure of this formula, so none was compared."], "structure": {"cell": {"a": 6.806, "c": 3.11}, "sites": [["Mg", "3f", 0.3712, 0, 0], ["Ru", "3g", 0.7513, 0, 0.5], ["Ga", "2d", "1/3", "2/3", 0.5], ["B", "1a", 0, 0, 0]], "relaxed_in": "r²SCAN", "before_relaxation": {"source": "a calculated one from the Alexandria database", "space_group": "P-62m", "cell": {"a": 6.873, "c": 3.126}, "sites": [["Mg", "3f", 0.3709, 0, 0], ["Ru", "3g", 0.752, 0, 0.5], ["Ga", "2d", "1/3", "2/3", 0.5], ["B", "1a", 0, 0, 0]]}}, "values": {"formation_energy_eV_per_atom": -0.258, "energy_above_hull_meV_per_atom": 54, "cohesive_energy_eV_per_atom": 4.25, "band_gap_eV": 0.0, "states_at_fermi_level_per_eV_per_atom": 0.47, "unenhanced_sommerfeld_coefficient_mJ_per_K2_per_mol_of_atoms": 1.11, "density_g_per_cm3": 7.01, "volume_Å3_per_atom": 13.86, "magnetic_order": "none", "dimensions_of_bonding": 3, "is_polar": false, "nearest_neighbours_Å": {"Ru–B": 2.3, "Mg–B": 2.53, "Ru–Ga": 2.6}, "neighbours": {"Mg": "1 B at 2.53 Å, 4 Ga at 2.65 Å, 6 Ru (4 at 2.72 and 2 at 3.02 Å) and 2 Mg at 3.11 Å", "Ru": "2 B at 2.30 Å (85° apart), 2 Ga at 2.60 Å, 6 Mg (4 at 2.72 and 2 at 3.02 Å) and 4 Ru (2 at 2.93 and 2 at 3.11 Å)", "Ga": "3 Ru at 2.60 Å, 6 Mg at 2.65 Å and 2 Ga at 3.11 Å", "B": "6 Ru at 2.30 Å and 3 Mg at 2.53 Å"}, "lowest_mixture_of_other_formulas": [{"formula": "MgRuGa2", "space_group": "P2_1/c", "share_of_atoms": 0.444, "formation_energy_eV_per_atom": -0.373, "structure_is_by_analogy": true}, {"formula": "Mg2Ru5B4", "space_group": "Pbam", "share_of_atoms": 0.306, "formation_energy_eV_per_atom": -0.385, "structure_is_from": "the Materials Project"}, {"formula": "Mg3Ru2", "space_group": "P4_132", "share_of_atoms": 0.208, "formation_energy_eV_per_atom": -0.138, "structure_is_from": "the Materials Project"}, {"formula": "Mg", "share_of_atoms": 0.042}], "energy_above_that_mixture_meV_per_atom": 54}, "notes_on_the_results": {"notes": ["The formation energy is relative to hcp Mg, hcp Ru, α-Ga and α-rhombohedral B.", "No lower state came from starting with parallel or opposed spins."]}, "run_times": {"relaxation_and_ground_state": ["The learned potential PET-MAD, first guess at the structure, which DFT may not use (9 atoms): 17 s on 4 vCPUs (AMD EPYC).", "r²SCAN single point, 11 runs: from 6 s (9 atoms, 275 k-points, light settings) to 21 s (9 atoms, 275 k-points, spin-polarised, light settings) on 4 vCPUs (AMD EPYC), summing to 2.3 min.", "r²SCAN single point, 3 runs (18 atoms, spin-polarised, light settings): from 14 s (150 k-points) to 17 s (216 k-points) on 16 vCPUs (AMD EPYC), summing to 46 s.", "r²SCAN relaxation (9 atoms, 432 k-points, 6 steps): 16 s on 4 vCPUs (AMD EPYC).", "r²SCAN single point with band energies (9 atoms, 468 k-points, bands at 172 k-points): 10 s on 16 vCPUs (AMD EPYC).", "Together these used 26 vCPU-minutes."]}}